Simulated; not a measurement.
{"formula": "Ag5Al", "space_group": "Pmmn", "property": "Bader charges", "method": {"name": "r²SCAN, with Bader's analysis of the density", "program": "our DFT code", "known_error": "In our tests on over 100 crystals, our DFT code's and VASP's mean charges of an element differed by 0.01 e in the median, and by about 0.3 e at most, in perchlorates, where our DFT code's match a calculation with all the electrons."}, "notes": ["Sites are numbered by element in the order of the structure's list, and are given only where an element's atoms differ by 0.05 e or more.", "A Bader charge is not an oxidation state: in a salt it's usually smaller, and in an alloy it also counts how the atoms share the space.", "Our own script averages the atoms' charges, and gives any maximum of the density on a bond between two like atoms of a non-metal or metalloid to those atoms.", "Electrons between the atoms, as in an electride, count as an atom's unless the density has a maximum there."], "values": {"mean_charges_e": {"Ag": -0.2, "Al": 1.01}, "charges_of_unlike_sites_e": {"Ag1": -0.16, "Ag2": -0.25, "Ag3": -0.17}, "mean_basin_volumes_Å3": {"Ag": 17.8, "Al": 12.0}}, "structure": {"origin_choice": 2, "cell": {"a": 4.051, "b": 8.653, "c": 5.775}, "sites": [["Ag", "2a", 0.25, 0.25, 0.1268], ["Ag", "4e", 0.25, 0.5836, 0.6217], ["Ag", "4e", 0.25, 0.5872, 0.1284], ["Al", "2a", 0.25, 0.25, 0.6225]], "relaxed_in": "r²SCAN", "starting_structure": "a calculated one from the Alexandria database"}, "ground_state": {"method": "r²SCAN", "program": "our DFT code", "energy_above_hull_meV_per_atom": 30, "magnetic_order": "none"}, "run_times": {"this_property": ["Our DFT code, r²SCAN single point with Bader charges (12 atoms, 432 k-points): 62 s on 4 vCPUs (Intel Xeon)."]}}